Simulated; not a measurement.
{"formula": "WMo", "space_group": "Cmmm", "property": "vacancy", "of": {"defect": "Mo vacancy", "charge": 0}, "method": {"name": "r²SCAN supercell, relaxed in a fixed cell", "program": "dft", "known_error": "In 25 pure metals the vacancy's energy was 0.3 eV from the measured one on average and up to 1.1 eV off; no alloy or metallic compound was checked, and of magnetic compounds only two oxides, whose O vacancies were 0.3 and 0.9 eV too high."}, "notes": ["It is in a supercell of 48 atoms that repeats every 9.5 Å.", "In the compound the chemical potential of Mo is at most its element's, and wherever it is lower, the vacancy costs less by as much.", "The values leave out spin–orbit coupling."], "values": {"formation_energy_with_its_atom_put_in_its_element_eV": 3.35, "the_same_with_no_atom_moved_eV": 3.43, "element_as": "bcc Mo (space group Im-3m)", "change_of_net_moment_muB": 0.0}, "structure": {"cell": {"a": 3.159, "b": 4.471, "c": 4.468}, "sites": [["W", "2a", 0, 0, 0], ["Mo", "2c", 0.5, 0, 0.5]], "relaxed_in": "r²SCAN", "starting_structure": "a calculated one from the Materials Project"}, "ground_state": {"method": "r²SCAN", "program": "dft", "energy_above_hull_meV_per_atom": 7, "magnetic_order": "none"}, "notes_on_the_results": {"notes": ["Relaxing moves the nearest atoms: 8 W by 0.02 Å inwards on average; 6 Mo by 0.02 Å inwards.", "A learned potential (PET-OMat) gave DFT its first guess, and found no other low minimum by pushing the atoms around this vacancy.", "The remaining notes are on the crystal's structure and ground state.", "The crystal lies 7 meV per atom above another structure of this formula, one from OQMD in space group Pm-3m."]}, "run_times": {"this_property": ["The learned potential PET-OMat, relaxations of a supercell with a vacancy (47 atoms, 1 defect position): 22 s on 16 vCPUs (Intel Xeon).", "r²SCAN relaxation in a fixed cell, 2 runs (3×3×3 k-mesh): 4 s (48 atoms, 4 steps) and 4 s (47 atoms, 5 steps) on one H100 GPU.", "r²SCAN single point (47 atoms, 3×3×3 k-mesh, spin-polarised): 4 s on one H100 GPU.", "r²SCAN single point, 4 runs: from 15 s (2 atoms, 648 k-points) to 1.7 min (47 atoms, 3×3×3 k-mesh, spin-polarised) on 4 vCPUs, summing to 3.6 min.", "r²SCAN single point (47 atoms, 180 k-points): 2.8 min on 16 vCPUs (AMD EPYC).", "Together these used 65 vCPU-minutes and 12 s of an H100.", "Its runs, timed or not, include those on the perfect crystal, but not any shared ones behind its element's energy."]}}